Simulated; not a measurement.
{"formula": "YCuSe2", "space_group": "C2/m", "property": "point defect", "of": {"defect": "interstitial Y"}, "method": {"name": "r²SCAN supercell at one k-point, searched from several starting structures in PBEsol, corrected for its size, and set against HSE06's band edges", "program": "VASP 6.6.1, with our DFT code for the band edges and the permittivity, and pydefect 0.10.1 for the correction"}, "notes": ["Charges from +3 to +1 were calculated, in a supercell of 48 atoms whose images lie 9.6 Å apart. There, at one mean-value k-point, away from Γ, VASP relaxed nine defect structures with PBEsol, and then, with r²SCAN, the best at each charge that the defect held. A relaxation stops, often at its first step in the second functional, once it is predicted to gain under 4 meV more in the first or 8 meV in the second, and that gain is counted. One that runs out of steps may have up to 50 meV left. The size correction (after Kumagai and Oba) uses a static permittivity of 11.2 to 15.9 by axis.", "The remaining notes are on the crystal's structure and ground state.", "r²SCAN puts Cu's and Ag's filled d levels too high, so such a compound's gap is typically 0.6 to 1.1 eV too narrow, and can close."], "caution": "Some of these results are doubtful; see the notes after them.", "values": {"host_band_gap_eV": 1.97, "stable_charges": [3, 2, 1, 0], "further_charges_may_be_stable": true, "transition_levels": [{"charges": "+3/+2", "above_valence_band_eV": 0.82, "below_conduction_band_eV": 1.15}, {"charges": "+2/+1", "above_valence_band_eV": 1.37, "below_conduction_band_eV": 0.6}, {"charges": "+1/0", "above_valence_band_eV": null, "below_conduction_band_eV": null}], "formation_energy_with_fermi_level_at_valence_band_top_eV": {"+3": 0.76, "+2": 1.58, "+1": 2.95, "0": null}, "formation_energy_with_fermi_level_in_mid_gap_eV": 3.55, "growth_for_these_energies": {"favours_the_defect": "most", "chemical_potentials_from_elements_at_0_K_eV": {"Y": -4.78}, "in_equilibrium_with": ["elemental Cu", "solid Cu₃Se₂ from the Materials Project", "solid Y₂Se₃ from the Materials Project"]}, "unpaired_electrons": {"+3": 0, "+2": 1, "+1": 0}, "capture_of_a_carrier": {"charge_before": 3, "captures": "electron", "zero_phonon_line_eV": 1.15, "relaxation_energy_eV": 0.25, "mean_phonon_energy_meV": 16, "huang_rhys_factor": null, "classical_barrier_to_nonradiative_capture_eV": 0.82, "emission_peak_if_radiative_eV": 0.9, "emission_width_at_300_K_eV": 0.27}}, "structure": {"cell": {"a": 14.556, "b": 4.07, "c": 7.088, "beta": 117.98}, "sites": [["Y", "4i", 0.2496, 0, 0.255], ["Cu", "4i", 0.0642, 0, 0.4056], ["Se", "4i", 0.1267, 0, 0.7954], ["Se", "4i", 0.3805, 0, 0.7058]], "relaxed_in": "r²SCAN", "starting_structure": "a guess, made by putting other elements into another crystal's structure, and relaxing or resizing it with learned potentials"}, "ground_state": {"method": "r²SCAN", "program": "our DFT code", "energy_above_hull_meV_per_atom": 3, "magnetic_order": "none"}, "notes_on_the_results": {"notes": ["Aligned by the mean electrostatic potential, HSE06's valence-band top lies 0.46 eV below r²SCAN's, and its conduction-band bottom 0.09 eV above r²SCAN's, whose gap is 1.42 eV with the supercell's settings. Unless it is said below, a deep level stays put while those edges move, so its depth changes by that edge's shift.", "The level (+1/0) isn't settled: at a charge of 0, its electron might trap itself in so polar a crystal, and no distortion that would trap it was calculated. It isn't known whether the defect can turn negative.", "At a charge of +3, it has 6 Se at 2.81 to 2.85 Å and 2 Cu at 2.84 Å. At a charge of +2, with one unpaired electron and 58% of the atoms' spin on two Y, it has 6 Se at 2.82 to 2.93 Å, 2 Cu at 2.92 to 3.09 Å and 1 Y at 3.42 Å, and one Cu atom has moved 1.2 Å off its site. At a charge of +1, it has 6 Se at 2.81 to 2.90 Å, 2 Cu at 2.93 to 3.09 Å and 1 Y at 3.39 Å, and one Cu atom has moved 1.2 Å off its site.", "These energies put the crystal 3 meV per atom above its competing phases of other formulas, which is within the functional's error, so it is taken as level with them, which narrows the chemical potentials' range or fixes them. From its element at 0 K, whatever else that would form, it costs 4.78 eV less.", "At a charge of +3 the defect can capture an electron from the conduction-band bottom, which frees 1.15 eV. The atoms then move, by 9.4 amu^½ Å in mass-weighted distance, and give 0.25 eV to phonons, so the emission peaks at 0.90 eV. Of that relaxation, 0.06 eV is the correction for the cell's size, mostly for the ions' polarisation beyond it. The motion and its forces are only those within the cell. By the forces that set off that motion, the phonons' mean energy is 16 meV, and so the Huang–Rhys factor is 15. That makes the band 0.15 eV wide at half its height in the cold, and 0.27 eV at 300 K. The two states' parabolas cross 0.82 eV up, which is the classical barrier to capture without light. Any error in HSE06's gap passes into these energies. Stiff modes rule the phonons' mean energy, and far softer ones the atoms' motion, so that Huang–Rhys factor can't be trusted. In our tests in GaN, this method's emission peaks were 0.15 to 0.9 eV too low.", "These further numbers aren't settled. With a calculated band mass of 0.93 free-electron masses, a hydrogen-like model would bind the electron at a charge of 0 by roughly 0.063 eV.", "These numbers aren't settled, and are only for information. With the Fermi level at the valence-band top, the formation energy came out at 4.86 eV or less at a charge of 0. A bound isn't a run's energy, but that of the next charge with a weakly bound carrier added.", "The size correction reaches 1.6 eV, so the energy at a charge of +3 is less sure. Each charge's spin was chosen at a k-point that splits degenerate levels, and in PBEsol unless another came close there, so a higher one may be the true one. Only its likeliest places were calculated, so a lower one may have been missed. Only the nearest neighbours are listed, so longer bonds may be left out. Where Y has a partly filled d shell, its levels are less sure, since r²SCAN misplaces such a shell."], "on_the_method": {"known_error": "This sort of defect wasn't checked systematically, but donors' levels deeper than 0.1 eV were 0.4 eV from measured ones on average, and anion vacancies' 0.6 eV; formation energies were 0.5 eV off for Schottky and Frenkel pairs, nearly all in halides, and a like calculation of neutral oxygen vacancies was 0.8 eV off."}}, "run_times": {"this_property": ["Our DFT code, r²SCAN single point (8 atoms, 48 k-points): 8 s on 4 vCPUs (Intel Xeon).", "Our DFT code, HSE06 single point with band energies (8 atoms, 108 k-points, bands at 2 k-points): 66 s on 16 vCPUs (AMD EPYC).", "Our DFT code, r²SCAN single point with band energies (8 atoms, 108 k-points, bands at 4 k-points): 11 s on 4 vCPUs (Intel Xeon).", "Our DFT code, r²SCAN DFPT Γ-point phonons, permittivity and Born charges with their ground state (8 atoms, 135 k-points, further k-points of its own for the field's response): 59 s on 16 vCPUs (AMD EPYC).", "pydefect, finite-size charge corrections, 14 runs: 2 to 3 s each on 4 vCPUs (AMD EPYC), summing to 31 s.", "Its runs, timed or not, include those on the perfect crystal, and any on an element, but not those behind its hull of competing phases."]}}